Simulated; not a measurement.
{"property": "core-level binding energies and their shifts (XPS)", "surface": "bare Si₀.₅Ge₀.₅(100), with buckled dimers (p(2×2))", "species": "iPrOH (isopropanol), adsorbed whole. Its O is bonded to 1 Si of the surface.", "structure_from": "r²SCAN+rVV10 in our DFT code relaxed it, after a search with a learned potential. It's the lowest structure found in which the adsorbate stays whole, and its reactions, which may lead lower, weren't searched for. In that functional it lies at -1.37 eV from the clean slab and the free adsorbate.", "series": ["Core levels after adsorption of water and the alcohols, ROH, on bare Si₀.₅Ge₀.₅(100), with buckled dimers (p(2×2)), changing the group R", "Core levels after adsorption of iPrOH on the bare (100) faces of group IV, changing the crystal", "Core levels after adsorption of iPrOH on Si₀.₅Ge₀.₅(100), changing how the surface is ended"], "slab": "The slab was cut from the bulk crystal, with 7 atomic layers and an H-capped back. The lowest 2 layers and their H are held. Here its cell has 28 Si, 28 Ge, 24 H, 3 C and O in all, on 1.22 nm², which makes 0.82 of the added species per nm². The alloy is one random arrangement, with each layer half Ge and every dimer Si–Ge, whereas Ge gathers at a real face.", "definition": "A binding energy is the energy that takes one electron out of that atom's core shell, with the other electrons relaxed and the nuclei held, as in the main line of an X-ray photoelectron spectrum (XPS). It counts from the clean face's vacuum level, with the substrate's own lines held where they are on the clean face, as spectra are aligned in practice. A measured spectrum counts from the sample's Fermi level, and so lies several eV lower, so it's the distances between the lines here, the substrate's included, that compare with one. A shift is this line less the other, so that a positive one is a higher binding energy. Its initial-state part is the change in the depth of the shell's Kohn–Sham level without a hole, and its final-state part is the rest, which is negative where the hole is better screened. Satellites, multiplets and vibrations are left out.", "method": "Plane-wave PAW DFT in VASP 6.6.1, in r²SCAN, HSE06 and PBEsol, all on that one structure, with a cutoff of 450 eV, real-space projectors, Gaussian smearing of 0.05 eV, a shifted 2×2 mesh, and the Coulomb kernel cut off across the vacuum. The PAW files are Si_GW, Ge_d, H, C and O. Each energy is the difference of two self-consistent total energies, with and without the hole (ΔSCF). The hole is spherical and has no spin, and the rest of the core is frozen. The runs have no spin. The electron leaves the slab. Our own classical correction turns the thin slab, with a hole in every cell, into a thick solid with one hole. It treats the hole as a charge in a layered dielectric (after Komsa and Pasquarello, Phys. Rev. Lett. 110, 095505, 2013), whose permittivity is the slab's own answer to a field in r²SCAN. With a hole the bands' fillings are held, with few or no empty bands, so VASP's warnings of too few bands and of their order are expected. The energy is minimised until a step gains under 3 meV, or for at most 16 steps (twice, if those still gain over 30), in PBEsol from the ground state's orbitals, and then in each other functional from the last one's. That aims at the state which grows out of the ground state, though where the hole pulls an empty level down, electrons can drift into it. Ge's 3d shell is in the valence, so a hole in its 3p shell stands in for one in 3d. HSE06 took one point of that mesh, plus r²SCAN's change from there to the whole mesh. Charges are Bader's, from critic2, and count the hole's own. They're only a rough guide to a shift, since a hole makes its atom's basin swell, and the border between two atoms of one element moves easily. So a species' gain of Bader electrons overstates what the hole draws from the slab, most of all where its atom is bonded to the surface. A bond here is a distance within about 0.4 Å of the sum of two covalent radii.", "scale": "The calculation gives only differences, so each functional is made to match one measured line of each element, which no shift depends on: O 1s at 539.9 eV in H2O gas (as given by Ozaki et al., 2016); C 1s at 290.84 eV in CH4 gas (as given by Wang and Chong, 2025); Si 2p3/2 at 107.1 eV in SiH4 gas (our estimate from the 107.3 eV that Ozaki et al., 2016 give for Si 2p, which we take for the doublet's centre); Ge 3d5/2 at 36.85 eV in GeH4 gas (our estimate from the unresolved doublet's 36.9 eV in Perry and Jolly, 1973, on a later calibration).", "known_errors": "Our lab check was on bare and ended faces of Si, Ge, diamond and SiC, small organic molecules on Si and Ge, and bare III–V faces. r²SCAN missed 31 measured shifts between two lines of one element in one sample by 0.12 eV on average, or 25% of their mean size (HSE06 by 0.12 eV and PBEsol by 0.14 eV), and by 0.6 at most, and had the right sign in 24 of the 25 of 0.2 eV or more. It missed 6 distances between lines of unlike elements by 0.17 eV on average, or 0.06% (HSE06 by 0.16 eV and PBEsol by 0.24 eV), and by 0.3 at most. In a change of those from one species or surface to another it missed by 0.23 eV, or 25% of the changes' mean size. That met our own marks. On the molecules by which we chose the PAW files, r²SCAN's shifts differed on average from those of all-electron PySCF, whose whole core relaxes, by 0.03 eV for O (2%; 8 molecules; 0.05 eV in the final-state part alone), 0.05 eV for C (1%; 10 molecules; 0.03 eV in the final-state part alone), 0.18 eV for Si (7%; 6 molecules; 0.11 eV in the final-state part alone) and 0.04 eV for Ge (1%; 5 molecules; 0.10 eV in the final-state part alone). In tests on a few insulators and semiconductors, a line moved by 0.03 eV on average and 0.16 at most with the holes twice as far apart, at the same coverage (21 holes, in PBEsol); by 0.03 eV on average and 0.10 at most with a thicker slab (9 holes, in PBEsol); by 0.01 eV on average and 0.08 at most with a finer k-mesh (15 holes, in PBEsol); by 0.03 eV on average and 0.13 at most with a cutoff of 600 eV and exact projectors (9 holes, in r²SCAN). Between our thin slabs of one compound, the distance of the substrate's own lines from each other varies by up to about 0.4 eV (0.7 in SrTiO₃). No shift of a surface species from a free molecule was checked against measurements, and such a one also has the error of the face's vacuum level. The lines are for this coverage, and include the field of the species in the other cells. In three PBEsol tests outside metals, a quarter of the coverage moved a line by 0.14 to 0.37 eV, or 14 to 27% of the species' change to the vacuum level. A line also depends on its structure: bonds 0.02 Å shorter moved one molecule's Hf 4f by 0.22 eV.", "substrate": {"about": "Its own lines are of a hole on one atom near the clean slab's middle, which is only 4 Å under its outermost atoms, moved by their initial-state shifts to the mean of that element's atoms there.", "binding_energy_eV": {"Si 2p3/2": {"r²SCAN": 104.21, "HSE06": 104.23, "PBEsol": 104.29}, "Ge 3d5/2": {"r²SCAN": 33.92, "HSE06": 33.94, "PBEsol": 33.93}}, "standard_deviation_of_those_atoms'_levels_in_r²SCAN_eV": {"Si": 0.13, "Ge": 0.08}, "electronic_permittivity_in_the_slab's_middle_in_r²SCAN": 14.2, "change_of_the_vacuum_level_from_the_clean_face's_in_r²SCAN_eV": -0.77}, "lines": [{"line": "O 1s", "atom": "O1", "which_is": "O in iPrOH, bonded to H and C, and to Si of the surface", "atoms_like_it_with_itself": 1, "bond_lengths_ang": {"H": [0.98], "C": [1.51], "surface Si": [1.89]}, "height_over_the_clean_face's_outermost_heavy_atom_ang": 1.1, "binding_energy_eV": {"r²SCAN": 539.33, "HSE06": 539.29, "PBEsol": 539.22}, "shifts": [{"from": "free iPrOH's O bonded to H and C", "eV": {"r²SCAN": 0.84, "HSE06": 0.8, "PBEsol": 0.65}, "initial-state_part_in_r²SCAN_eV": 3.64, "final-state_part_in_r²SCAN_eV": -2.8}], "in_r²SCAN": {"bader_charge_without_and_with_the_hole_e": [-1.28, null], "species'_gain_of_bader_electrons_with_the_hole": 0.24, "correction_for_the_hole's_images_already_included_eV": 2.5}}, {"line": "C 1s", "atom": "C2", "which_is": "C in iPrOH, bonded to H, 2 C and O", "atoms_like_it_with_itself": 1, "bond_lengths_ang": {"H": [1.09], "C": [1.5, 1.51], "O": [1.51]}, "height_over_the_clean_face's_outermost_heavy_atom_ang": 1.3, "doubt": "Its energy was slow to settle, probably as electrons drifted into a level that the hole pulls down. So every functional's value may include some or all of that transfer, and a measured line may be split, or lie higher. ", "binding_energy_eV": {"r²SCAN": 292.15, "HSE06": 292.25, "PBEsol": 292.02}, "shifts": [{"from": "free iPrOH's C bonded to H, O and 2 C", "eV": {"r²SCAN": -0.1, "HSE06": -0.06, "PBEsol": -0.29}, "initial-state_part_in_r²SCAN_eV": 1.99, "final-state_part_in_r²SCAN_eV": -2.09}], "in_r²SCAN": {"bader_charge_without_and_with_the_hole_e": [0.31, -0.69], "species'_gain_of_bader_electrons_with_the_hole": 0.25, "correction_for_the_hole's_images_already_included_eV": 2.61}}, {"line": "C 1s", "atom": "C3", "which_is": "C in iPrOH, bonded to 3 H and C", "atoms_like_it_with_itself": 2, "bond_lengths_ang": {"H": [1.09, 1.09, 1.09], "C": [1.5]}, "height_over_the_clean_face's_outermost_heavy_atom_ang": 1.9, "binding_energy_eV": {"r²SCAN": 290.17, "HSE06": 290.15, "PBEsol": 290.06}, "shifts": [{"from": "free iPrOH's C bonded to 3 H and C (the mean of 2 such atoms, at 290.64 eV in r²SCAN, which lie from 290.56 to 290.73)", "eV": {"r²SCAN": -0.47, "HSE06": -0.51, "PBEsol": -0.61}, "initial-state_part_in_r²SCAN_eV": 1.3, "final-state_part_in_r²SCAN_eV": -1.77}], "in_r²SCAN": {"bader_charge_without_and_with_the_hole_e": [-0.02, -1.12], "species'_gain_of_bader_electrons_with_the_hole": 0.15, "range_of_the_like_atoms'_initial-state_shifts_from_this_one_eV": [0.0, 0.26], "correction_for_the_hole's_images_already_included_eV": 2.76}}, {"line": "Si 2p3/2", "atom": "Si4", "which_is": "surface Si bonded to 2 Si and Ge, and to O of the species", "atoms_like_it_with_itself": 1, "bond_lengths_ang": {"Si": [2.36, 2.36], "Ge": [2.5], "species O": [1.89]}, "height_over_the_clean_face's_outermost_heavy_atom_ang": -0.7, "binding_energy_eV": {"r²SCAN": 105.05, "HSE06": 105.12, "PBEsol": 105.07}, "shifts": [{"from": "the substrate's own line", "eV": {"r²SCAN": 0.85, "HSE06": 0.89, "PBEsol": 0.78}, "initial-state_part_in_r²SCAN_eV": 0.66, "final-state_part_in_r²SCAN_eV": 0.19}], "in_r²SCAN": {"bader_charge_without_and_with_the_hole_e": [0.29, -0.41], "correction_for_the_hole's_images_already_included_eV": 2.25}}], "agreement_of_the_functionals": {"shifts_whose_sign_they_agree_on": 3, "shifts_whose_sign_they_disagree_on": 0, "other_shifts_within_0.1_eV_of_zero_in_one_or_more": 1, "their_mean_span": "0.17 eV, or 30% of the shifts' mean size"}, "clean_face's_top_atoms'_binding_energies_in_r²SCAN_eV": ["Si bonded to 3 Ge, 0.9 Å deep: 104.36", "Si bonded to Si and 2 Ge, 0.9 Å deep: 104.31", "Si bonded to 2 Si and Ge, 0.9 Å deep: 104.28", "Si bonded to Si and 3 Ge, 1.6 Å deep: 104.17"], "structure": {"about": "In Å, with z along the outward normal. The atoms with lines are numbered, and the rest of the species and the slab's nearest atoms follow.", "cell_ang": [[11.067, 0.0, 0.0], [0.0, 11.067, 0.0], [0.0, 0.0, 23.0]], "atoms": ["O1 0.00 0.00 0.00", "C2 -1.14 0.97 0.24", "C3 -2.26 0.18 0.84", "Si4 0.32 -0.69 -1.73", "C -0.61 2.09 1.10", "H -0.30 1.71 2.08", "H 0.22 2.60 0.63", "H -1.42 2.81 1.25", "H -1.39 1.34 -0.76", "H -2.54 -0.66 0.21", "H -1.99 -0.19 1.83", "H -3.13 0.84 0.94", "H 0.83 0.42 0.29", "Si -1.65 -1.64 -2.63", "Si 1.22 1.21 -2.82", "Ge 2.14 -2.29 -1.12", "Ge -3.51 3.28 -1.12", "Ge 2.83 2.08 -1.14", "Ge -2.68 -3.34 -1.15", "Ge -0.33 -2.84 -4.22", "Si 2.47 -0.12 -4.29", "Ge -1.74 4.11 -2.75", "Ge -4.37 1.44 -2.59", "Ge 1.16 -4.05 -2.61"]}, "run_times": ["the ground state of a slab in VASP, in PBEsol and then r²SCAN, with its answer to a field (84 atoms): 521 s on 16 vCPUs (Intel Xeon).", "the ground state of a slab in VASP, in PBEsol and then r²SCAN and then HSE06 (84 atoms): 1,159 s on 16 vCPUs (Intel Xeon).", "a core hole of a slab in VASP, in PBEsol and then r²SCAN, 4 runs (84 atoms): 364 to 489 s each on 16 vCPUs (AMD EPYC, Intel Xeon).", "a core hole of a slab in VASP, in PBEsol and then r²SCAN and then HSE06, 4 runs (84 atoms): 709 to 896 s each on 16 vCPUs (AMD EPYC, Intel Xeon)."]}